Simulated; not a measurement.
{"formula": "La4RuPt", "space_group": "C2/c", "property": "Mössbauer parameters", "of": {"nucleus": "99Ru"}, "method": {"name": "r²SCAN", "program": "dft", "known_error": "In our tests its isomer shifts missed 11 measured ones by 0.06 mm/s on average, of a range of 1.9."}, "notes": ["The parameters are for atoms at rest. Velocities are for the γ ray of 89.4 keV. The coupling is eQVzz, for the excited level's tabulated quadrupole moment Q of +231 mb (Stone, IAEA, INDC(NDS)-0833, 2021).", "The isomer shift is against Ru metal, from the density at the nucleus by a straight line that is fitted to the measured shifts of 11 sites. Four of those are complex ions, which we calculated in salts of our own choice. We haven't compared this nucleus's calculated couplings with measured ones.", "Spin–orbit coupling is left out, which can move the gradients at and beside Pt. In our tests it moved some heavy elements' by next to nothing, and Bi's in Bi₂Se₃ by over half."], "caution": "The crystal's structure or ground state is in some doubt; see the notes after the results.", "values": {"sites": {"Ru": {"isomer_shift_mm_per_s": 0.32, "quadrupole_coupling_mm_per_s": 0.27, "Vzz_1e21_V_per_m2": 3.5, "asymmetry": 0.0, "Vzz_axis": "at 39° to its shortest bond (to La)"}}}, "structure": {"cell": {"a": 8.694, "b": 15.562, "c": 7.13, "beta": 127.06}, "sites": [["La", "8f", 0.2209, 0.199, 0.2265], ["La", "8f", 0.2492, 0.0497, 0.7418], ["Ru", "4e", 0, 0.0935, 0.25], ["Pt", "4e", 0, 0.5861, 0.25]], "relaxed_in": "r²SCAN", "starting_structure": "a calculated one from the Alexandria database"}, "ground_state": {"method": "r²SCAN", "program": "dft", "energy_above_hull_meV_per_atom": 41, "magnetic_order": "none"}, "notes_on_the_results": {"notes": ["By Löwdin's projections, Ru's d orbitals hold 7.55 electrons, and dxy + dx²−y² − (dxz + dyz)/2 − dz² is +0.01, with z along the axis of Vzz. These counts move charge from anions to cations, so they compare only between sites with like neighbours, and to about 0.03 electron. A positive imbalance makes Vzz more positive, but uneven p orbitals, which aren't counted, often outweigh it.", "The remaining notes are on the crystal's structure and ground state.", "Started from a learned potential's guess instead, DFT relaxes the crystal into another form, with space group Fddd and 30.59 Å³ per atom, which is 20 meV per atom lower, and which the energy above the hull doesn't count."]}, "run_times": {"this_property": ["r²SCAN single point with electric field gradients, 2 runs (12 atoms): 30 s (245 k-points) and 54 s (504 k-points) on 16 vCPUs (Intel Xeon).", "r²SCAN single point (12 atoms, 245 k-points): 34 s on 16 vCPUs (Intel Xeon).", "Together these used 31 vCPU-minutes."]}}